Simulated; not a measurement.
{"formula": "BiTeCl", "space_group": "P6_3mc", "property": "spin–orbit splittings at the band edges", "method": {"name": "r²SCAN with spin–orbit coupling", "program": "dft", "known_error": "In our tests on 11 semiconductors with no atom heavier than tellurium, r²SCAN's split-off energies were typically 5% under the measured ones (in Carrier and Wei, arXiv:cond-mat/0403409), while its gaps are usually too narrow, and its spin splittings have had only one test against measurement (Sakano et al., arXiv:1205.3005)."}, "notes": ["The bands, and so the gap, were made self-consistent with spin–orbit coupling, with no atom moved.", "Coordinates of k are in the reciprocal axes of the conventional cell.", "The remaining notes are on the crystal's structure and ground state.", "Without spin–orbit coupling, the gap in r²SCAN+rVV10 of a compound of Pb, Bi or Po can be far wider than the real one, as it is in PbTe and Bi₂Te₃.", "With spin–orbit coupling a gap in r²SCAN+rVV10 is usually too narrow, so it needn't be nearer the real one than the gap without."], "structure": {"cell": {"a": 4.257, "c": 12.628}, "sites": [["Bi", "2b", "1/3", "2/3", 0], ["Te", "2b", "1/3", "2/3", 0.3619], ["Cl", "2a", 0, 0, 0.1324]], "relaxed_in": "r²SCAN+rVV10", "starting_structure": "a calculated one from the Materials Project"}, "values": {"r²SCAN_gap_without_the_coupling_eV": 1.54, "r²SCAN_gap_with_the_coupling_eV": 0.61, "valence_top_at": "near k = (0.03, 0.02, 0)", "conduction_bottom_at": "near k = (0.01, 0.01, 0)", "valence_spin_splitting_meV": 160, "conduction_spin_splitting_meV": 100, "conduction_spin_splitting_coefficient_α_eV_Å": 1.8}, "measured": ["Measured: band gap 0.77 eV (an absorption edge that doping may raise slightly, at 5 K, by infrared transmission, on thin flakes).", "Measured: band gap 0.7 eV (polar hexagonal layered, optical spectroscopy)."], "ground_state": {"method": "r²SCAN+rVV10", "program": "dft", "energy_above_hull_meV_per_atom": 0, "magnetic_order": "none"}, "notes_on_the_results": {"notes": ["Without the coupling, neither edge is a threefold level that lies clear of the other bands, so no split-off energy is given.", "Spins at the valence edge: the band's two branches lie 161 meV apart. The edge lies 0.067 Å⁻¹ from Γ, where time reversal makes them meet, and 97 meV higher than the band there. The mean of the two branches is higher at the edge too, and without the coupling the edge already lies 0.09 Å⁻¹ from Γ. So it has been moved by something besides the splitting, and no linear coefficient describes it. Close to Γ the band's branches part by 2αk, with α of 1.96 eV Å across [0 0 1] and next to nothing along it, which doesn't count as the edge's.", "Spins at the conduction edge: the band's two branches lie 103 meV apart. The edge lies 0.031 Å⁻¹ from Γ, where time reversal makes them meet, and 28 meV lower than the band there. Near Γ they part by 2αk, with a linear coefficient α of 1.77 eV Å across [0 0 1] and next to nothing along it. The spins circle round the point at right angles to k, in Rashba's pattern. Their component along any one axis makes up at most 50% of their squared length, with each direction of k weighted by its splitting squared. Rashba's pattern makes up 100% of the spins' squared length, with the same weights."]}, "run_times": {"this_property": ["r²SCAN single point, 2 runs (6 atoms): 6 s (54 k-points) and 10 s (243 k-points) on 4 vCPUs (AMD EPYC).", "r²SCAN single point with band energies, 4 runs (6 atoms, 54 k-points): from 7 s (bands at 3 k-points) to 11 s (bands at 48 k-points) on 4 vCPUs (AMD EPYC), summing to 36 s.", "r²SCAN+SOC single point with band energies (6 atoms, 54 k-points, with a search for the band edges over many further k-points): 12 s on 16 vCPUs (AMD EPYC).", "Together these used 6.7 vCPU-minutes."]}}